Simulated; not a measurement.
{"formula": "Ba2GeSe2S2", "space_group": "P2_1/m", "property": "lattice thermal conductivity", "of": {"temperature_K": 300}, "method": {"name": "the phonons' Boltzmann equation with three-phonon, four-phonon and isotope scattering, and wave-like tunnelling between branches, on forces from r²SCAN+rVV10", "program": "The DFT code, phono3py 4.13 and FourPhonon 1.3, with our own scripts for the force constants", "known_error": "In our test of r²SCAN near 300 K on 44 crystals that are bonded in three dimensions, it lay typically 13% above single crystals' measured values and 50% above polycrystals', and one in ten was off by a factor of 2."}, "notes": ["Se and S are ordered here on sites with like surroundings, over which a real sample may mix them at random. The conductivity is the ordered model's. Scattering by disorder is left out, so the disordered alloy's may be several times lower, above all where it mixes unlike masses.", "The conductivity is a mean over directions, for the perfect lattice as it is at 0 K, whether or not that survives to this temperature.", "The force constants were fitted to the forces in 100 randomly displaced supercells, with Born charges found by perturbation theory with r²SCAN.", "The strongest bonds set the cubic forces' share, which says little of a loosely held atom.", "The carriers' medians are weighted by the heat that each mode carries, and that of the free path needn't be the product of the other two. These medians follow whichever modes still carry the heat, so more scattering can raise them.", "Branches are counted from the lowest at each wavevector.", "The phonons' mesh has 567 wavevectors, and a listed mode's share of the heat is that of all its equivalent wavevectors together. The modes nearest Γ also stand for the longer waves that the mesh misses, so their shares, and those of the lowest frequencies, depend on the mesh.", "Tunnelling between branches is in the conductivity, and is left out of the shares of the heat and of the medians.", "An element's sites are numbered in the order in which the structure lists them.", "Wavevectors q are in the reciprocal axes of the conventional cell.", "The remaining notes are on the crystal's structure and ground state.", "The gap in r²SCAN+rVV10 is typically 20 to 30% too narrow, by our tests."], "values": {"conductivity_W_per_m_K": 1.3, "conductivity_by_axis_W_per_m_K": {"a": 1.1, "b": 1.4, "c": 1.4}, "principal_conductivities_W_per_m_K": [1.1, 1.4, 1.4], "isotopically_pure_conductivity_W_per_m_K": 1.3, "conductivity_in_100_nm_grains_W_per_m_K": 0.99, "conductivity_by_axis_within_one_100_nm_grain_W_per_m_K": {"a": 0.84, "b": 1.1, "c": 1.0}, "frequency_below_which_heat_is_carried_in_100_nm_grains_cm-1": {"50%": 38, "90%": 97}, "percent_of_heat_by_the_lowest_three_branches_in_100_nm_grains": 71, "lattice_thermal_diffusivity_mm2_per_s": 0.95, "isochoric_heat_capacity_MJ_per_m3_K": 1.34, "heat_carriers": {"median_free_path_nm": 20, "median_speed_km_per_s": 1.8, "median_lifetime_ps": 9.8, "percent_of_heat_capacity_that_carries_half_the_heat": 1.1}, "frequency_below_which_heat_is_carried_cm-1": {"50%": 32, "90%": 78}, "percent_of_heat_by_frequency_cm-1": {"0 to 20": 22, "20 to 40": 41, "40 to 60": 21, "60 to 80": 5, "80 to 100": 2, "100 to 120": 2, "120 to 140": 2, "over 140": 4}, "percent_of_heat_by_branch": {"1": 31, "2": 22, "3": 24, "4": 5, "5": 2, "6": 1, "7 to 42": 14}, "modes_that_carry_the_most_heat": [{"branch": 3, "at": "q = (1/9, 0, 0)", "equivalent_wavevectors": 2, "frequency_cm-1": 17, "speed_km_per_s": 3.2, "lifetime_ps": 46, "percent_of_heat": 2.6}, {"branch": 3, "at": "q = (0, 0, 1/7)", "equivalent_wavevectors": 2, "frequency_cm-1": 20, "speed_km_per_s": 3.5, "lifetime_ps": 27, "percent_of_heat": 1.9}, {"branch": 1, "at": "q = (0, 0, 1/7)", "equivalent_wavevectors": 2, "frequency_cm-1": 12, "speed_km_per_s": 2.0, "lifetime_ps": 77, "percent_of_heat": 1.8}, {"branch": 1, "at": "q = (1/9, 0, −1/7)", "equivalent_wavevectors": 2, "frequency_cm-1": 10, "speed_km_per_s": 1.8, "lifetime_ps": 88, "percent_of_heat": 1.7}, {"branch": 3, "at": "q = (1/9, 1/9, 0)", "equivalent_wavevectors": 4, "frequency_cm-1": 25, "speed_km_per_s": 3.2, "lifetime_ps": 17, "percent_of_heat": 1.6}, {"branch": 3, "at": "q = (1/9, 0, −1/7)", "equivalent_wavevectors": 2, "frequency_cm-1": 27, "speed_km_per_s": 4.0, "lifetime_ps": 18, "percent_of_heat": 1.6}, {"branch": 2, "at": "q = (0, 1/9, 0)", "equivalent_wavevectors": 2, "frequency_cm-1": 11, "speed_km_per_s": 2.1, "lifetime_ps": 67, "percent_of_heat": 1.6}, {"branch": 3, "at": "q = (1/9, 1/9, −1/7)", "equivalent_wavevectors": 4, "frequency_cm-1": 31, "speed_km_per_s": 3.5, "lifetime_ps": 12, "percent_of_heat": 1.4}], "heat_capacity_weighted_anharmonic_linewidth_percent_of_frequency": 2.5, "cubic_forces_at_classical_thermal_displacements_percent_of_harmonic": 19, "four_phonon_percent_of_heat_carrying_phonons_scattering": 10, "tunnelling_percent_of_conductivity": 8}, "structure": {"cell": {"a": 6.955, "b": 6.854, "c": 8.992, "beta": 108.91}, "sites": [["Ba", "2e", 0.211, 0.25, 0.0464], ["Ba", "2e", 0.2632, 0.25, 0.5682], ["Ge", "2e", 0.7918, 0.25, 0.208], ["Se", "2e", 0.592, 0.25, 0.3745], ["Se", "2e", 0.6297, 0.25, 0.9336], ["S", "4f", 0.0013, 0.0031, 0.734]], "relaxed_in": "r²SCAN+rVV10", "starting_structure": "a calculated one from the Open Quantum Materials Database"}, "ground_state": {"method": "r²SCAN+rVV10", "program": "dft", "energy_above_hull_meV_per_atom": 0, "magnetic_order": "none"}, "notes_on_the_results": {"notes": ["The direction of the lowest principal value lies 7° from the normal to b and c.", "The conductivity would be 13% higher without four-phonon scattering, and unchanged in the relaxation-time approximation.", "Our own correction for the longest sound waves, which phono3py's mesh samples poorly, gives 12% of the conductivity.", "The grains' walls are taken to scatter every phonon. The conductivity in grains includes 0.10 W/(m K) of tunnelling, which was calculated again with the walls' scattering added to the modes' widths. The values by axis within one grain include tunnelling.", "Tunnelling isn't calculated again for the mean values without four-phonon scattering and with one isotope of each element, but is held at 0.10 W/(m K).", "By the fitted force constants, the lowest optical mode at Γ is 49 cm⁻¹, with 59% of its kinetic energy on Ba (41% on Ba2 and 18% on Ba1) and 27% on Se (17% on Se1 and 10% on Se2); and the lowest mode of the waves that double the cell, at q = (1/2, 0, 1/2), is 24 cm⁻¹, with 45% of its kinetic energy on Ba (26% on Ba2 and 19% on Ba1), 31% on Se (18% on Se2 and 13% on Se1), 14% on Ge and 10% on S. Under 40 cm⁻¹ the fit can be off by tens of cm⁻¹, and can hide a weak instability. A mode can be low because its atoms are heavy, so these shares needn't show which atom is held most loosely.", "A separate calculation of its harmonic spectrum, by frozen waves, found no imaginary mode at its own wavevectors."]}, "run_times": {"this_property": ["Drawing of randomly displaced supercells: 2 s on 4 vCPUs (AMD EPYC).", "r²SCAN+rVV10 single point, 104 runs: from 10 s (42 atoms, 2×2×2 k-mesh) to 39 s (70 atoms, 12 k-points) on 16 vCPUs (AMD EPYC), summing to 30 min.", "r²SCAN DFPT permittivity and Born charges with their ground state (14 atoms, 36 k-points, further k-points of its own for the field's response): 58 s on 16 vCPUs (AMD EPYC).", "phono3py and FourPhonon, phonon Boltzmann transport with three-phonon scattering and randomly sampled four-phonon processes, after a fit of force constants to given forces (14 atoms, 567 three-phonon q-points): 4.2 min on 16 vCPUs (AMD EPYC).", "Together these used 9.5 vCPU-hours."]}}